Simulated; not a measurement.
{"formula": "CuCoFeF6", "space_group": "P4_2nm", "property": "lattice thermal conductivity", "of": {"temperature_K": 600}, "method": {"name": "the phonons' Boltzmann equation with three-phonon, four-phonon and isotope scattering but none by spins, and wave-like tunnelling between branches, on forces from r²SCAN+U", "program": "The DFT code, phono3py 4.13 and FourPhonon 1.3, with our own scripts for the force constants", "known_error": "In our tests near 300 K, some in PBEsol, crystals that were too anharmonic for this method or had imaginary modes came out at 0.3 to 4 times the measured value."}, "notes": ["The crystal is taken as perfectly ordered, and any mixing of its elements on one kind of site, as in a solid solution, would usually lower the conductivity, and greatly if their masses differ widely.", "The forces are those of the ferrimagnetic state that was calculated, at 0 K. Heat that the spins carry is left out, and so is their scattering of phonons. That scattering would lower the lattice's part, above all where the spins are disordered. In our test at 300 K, MnF₂, MnO and MnTe, and NiO and Fe₂O₃ with a U, came out at 0.7 to 1.4 times their measured conductivities, but Cr₂O₃ at 3.4 times.", "An element's sites are numbered in the order in which the structure lists them.", "Wavevectors q are in the reciprocal axes of the conventional cell.", "The remaining notes are on the crystal's structure and ground state.", "r²SCAN+U can choose the wrong magnetic order, or give one to a crystal that really has none."], "caution": "Some of these results are doubtful; see the notes after them.", "values": {"conductivity_W_per_m_K": null}, "structure": {"cell": {"a": 4.631, "c": 9.775}, "sites": [["Cu", "2a", 0, 0, 0], ["Co", "2a", 0, 0, 0.3337], ["Fe", "2a", 0, 0, 0.6667], ["F", "4c", 0.1983, 0.1983, 0.1699], ["F", "4c", 0.2036, 0.2036, 0.4985], ["F", "4c", 0.1984, 0.1984, 0.8316]], "relaxed_in": "r²SCAN+U (U = 2.3 eV on Co and 2.5 eV on Fe)", "starting_structure": "a calculated one from the Alexandria database"}, "ground_state": {"method": "r²SCAN+U", "program": "dft", "energy_above_hull_meV_per_atom": 27, "magnetic_order": "ferrimagnetic", "kind_of_order_is_decided_in_this_method": false}, "notes_on_the_results": {"notes": ["The conductivity isn't settled, since in displacements as large as thermal motion's at 600 K the cubic forces are 33.8% of the harmonic ones, and we trust force constants of the lattice at rest only up to 30%. The fitted force constants give no imaginary phonon.", "Its phonons' widths are on average 12.9% of their frequencies, where we trust this perturbation theory only up to 8%. The solution itself came to 1.77 W/(m K), as a mean over directions. That and the figures below may be far off, and count as no values. In our tests, crystals that were too anharmonic mostly came out at 0.4 to 0.9 times their measured conductivities, but CuI at 4 times. The force constants were fitted to the forces in 78 randomly displaced supercells, with Born charges found by perturbation theory with PBEsol+U, on the crystal as relaxed in that, with a U of 3.32 eV on Co, 7 eV on Cu and 3.5 eV on Fe.", "By direction, the solution came to 1.75 W/(m K) in the plane of a and b, and 1.82 along c.", "The heat capacity is 3.43 MJ/(m³ K). In displacements as large as classical thermal motion's, the cubic forces are 34% of the harmonic ones. The strongest bonds set that figure, which says little of a loosely held atom. Over all the modes, most of which carry little heat, the phonons' widths are on average 12.9% of their frequencies. Four-phonon collisions make 29% of the scattering of those that carry the heat.", "Half of the heat is carried by phonons below 80 cm⁻¹, and nine tenths below 227, in a spectrum that reaches 518. Half is carried by free paths of over 1.8 nm, in modes that hold 2.1% of the heat capacity. Half is carried by phonons that are faster than 2.6 km/s, and half by those that live longer than 0.73 ps. These medians follow whichever modes still carry the heat, so more scattering can raise them.", "By frequency, in steps of 50 cm⁻¹ from zero, the shares of the heat are 32, 29, 17, 10, 4, 3 and 1%, with 5% above 350. By branch, counted from the lowest at each wavevector, the first 6 carry 17, 18, 16, 5, 2 and 4%, and the other 48 together 38%.", "These are the 8 modes with the largest shares of the heat on this mesh of 405 wavevectors, each with its number of equivalent wavevectors, its frequency, speed and lifetime, and their joint share: branch 3 at q = (1/9, 0, 0), ×4, 43 cm⁻¹, 5.2 km/s, 4.4 ps, 5.1%; branch 3 at q = (0, 0, 1/5), ×2, 43 cm⁻¹, 6.3 km/s, 7.5 ps, 4.9%; branch 1 at q = (1/9, 0, 1/5), ×8, 27 cm⁻¹, 2.6 km/s, 7.3 ps, 3.4%; branch 2 at q = (1/9, 0, 0), ×4, 35 cm⁻¹, 4.3 km/s, 3.9 ps, 3.0%; branch 2 at q = (2/9, 1/9, 0), ×8, 47 cm⁻¹, 4.9 km/s, 2.2 ps, 2.8%; branch 2 at q = (1/9, 1/9, 1/5), ×8, 40 cm⁻¹, 3.5 km/s, 2.9 ps, 2.2%; branch 2 at q = (1/9, 0, 1/5), ×8, 36 cm⁻¹, 4.0 km/s, 1.8 ps, 2.0%; branch 1 at q = (2/9, 1/9, 1/5), ×16, 44 cm⁻¹, 3.2 km/s, 1.7 ps, 1.8%. The modes nearest Γ also stand for the longer waves that the mesh misses, so their shares, and those of the lowest frequencies, depend on the mesh. The four-phonon rates are sampled at random, so the lifetime and share of a mode that is scattered mostly that way can be far off.", "It would be 24% higher without four-phonon scattering, the same with one isotope of each element, and 1% lower by relaxation times, which treat every collision as resisting the flow. Tunnelling between modes gives 48% of it, or 0.86 W/(m K), which is left out of the shares of the heat above. Our own correction for the longest sound waves, which phono3py's mesh samples poorly, gives 5% of the conductivity. In grains of 100 nm, whose walls scatter every phonon, it is 1.71 W/(m K), or 97% as much. That includes 0.86 W/(m K) of tunnelling, which was calculated again with the walls' scattering added to the modes' widths. Of the heat in those grains, tunnelling aside, half is carried below 85 cm⁻¹ and nine tenths below 237, and the lowest three branches carry 48%. With tunnelling, the conductivity within such a grain is 1.69 W/(m K) along a, 1.69 along b and 1.75 along c. Tunnelling isn't calculated again for the mean values without four-phonon scattering and with one isotope of each element, but is held at 0.86 W/(m K).", "By the fitted force constants, the lowest optical mode at Γ is 63 cm⁻¹, moving the atoms mostly perpendicular to c, with 100% of its kinetic energy on F (37% on F1 and 36% on F3); and the lowest mode of the waves that double the cell, at Z, is 22 cm⁻¹, moving the atoms mostly perpendicular to c, with 45% of its kinetic energy on F (19% on F3 and 17% on F1), 21% on Co, 19% on Fe and 15% on Cu. Under 40 cm⁻¹ the fit can be off by tens of cm⁻¹, and can hide a weak instability. A mode can be low because its atoms are heavy, so these shares needn't show which atom is held most loosely.", "At 600 K its phonons are strongly damped. Heat then also shifts their frequencies, which is left out, and can change the value by a third or more.", "A separate calculation of its harmonic spectrum, by frozen waves, found no imaginary mode at its own wavevectors.", "The remaining notes are on the crystal's structure and ground state.", "The magnetic order is undecided, since the lowest states are too close to rank with confidence.", "The crystal has moments on Cu, which has no U, and in our tests on such compounds so narrow a gap in r²SCAN+U was typically a seventh of HSE06's."]}, "run_times": {"this_property": ["Drawing of randomly displaced supercells: 2 s on 4 vCPUs (AMD EPYC).", "r²SCAN+U single point, 82 runs (spin-polarised): from 2.4 min (54 atoms, 36 k-points) to 24 min (90 atoms, 3×3×3 k-mesh) on 16 vCPUs, summing to 14 h.", "PBEsol+U single point, 6 runs (18 atoms, spin-polarised): from 15 s (32 k-points, light settings) to 56 s (256 k-points) on 4 vCPUs (Intel Xeon), summing to 3.2 min.", "PBEsol+U search for the lowest filling of the orbitals, 2 runs (18 atoms, 16 k-points, spin-polarised, light settings): 19 s to 4.0 min each on 4 vCPUs (Intel Xeon).", "PBEsol+U relaxation (18 atoms, 100 k-points, spin-polarised, 5 steps): 30 s on 16 vCPUs (Intel Xeon).", "PBEsol+U single point with band energies (18 atoms, 192 k-points, bands at 66 k-points, spin-polarised): 29 s on 16 vCPUs (Intel Xeon).", "PBEsol+U single point with band energies (18 atoms, 192 k-points, bands at 17 k-points, spin-polarised): 56 s on 4 vCPUs (Intel Xeon).", "PBEsol+U DFPT permittivity and Born charges with their ground state (18 atoms, 192 k-points, further k-points of its own for the field's response, spin-polarised): 6.8 min on 16 vCPUs (Intel Xeon).", "phono3py and FourPhonon, phonon Boltzmann transport with three-phonon scattering and randomly sampled four-phonon processes, after a fit of force constants to given forces (18 atoms, 405 three-phonon q-points): 3.3 min on 16 vCPUs (AMD EPYC).", "Together these used 220 vCPU-hours."]}}